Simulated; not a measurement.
{"formula": "N2TeSe2", "space_group": "C2/m", "property": "relaxed structure and formation energy", "method": {"name": "r²SCAN+rVV10", "program": "dft", "known_error": "On layered crystals in our tests, it missed measured formation enthalpies by 0.08 eV per atom and volumes by 1.9% on average. Its competing phases and elements may have used any of our builds. Put on one zero, their energies agreed within 0.13 meV per atom in nine of ten, but about one magnetic run in fifty ended in another state."}, "notes": ["A learned potential took the relaxation's first steps, and DFT finished it. No distortion of lower symmetry was looked for, except any that an order of spins or orbitals brings, so the crystal may be unstable against one.", "The values with spin–orbit coupling rest on a further run, with no atom moved. All the others leave it out.", "The hull is built from a list of measured and predicted phases of these elements, in the same method. Most of those were relaxed by a learned potential and then loosely by DFT, which in a few left the potential's cell as it was.", "Our list of phases has no other structure of this formula, so none was compared.", "Without spin–orbit coupling, a narrow gap in r²SCAN+rVV10 of a compound of Sb, Te, Hg or Tl can be too wide as well as too narrow.", "With spin–orbit coupling a gap in r²SCAN+rVV10 is usually too narrow, so it needn't be nearer the real one than the gap without."], "caution": "Some of these results are doubtful; see the notes after them.", "structure": {"cell": {"a": 6.804, "b": 3.933, "c": 10.705, "beta": 115.6}, "sites": [["N", "4i", 0.4481, 0.5, 0.5273], ["Te", "2a", 0, 0, 0], ["Se", "4i", 0.4502, 0, 0.1717]], "relaxed_in": "r²SCAN+rVV10", "before_relaxation": {"source": "a calculated one from the Alexandria database", "space_group": "C2/m", "cell": {"a": 6.892, "b": 3.979, "c": 12.346, "beta": 103.48}, "sites": [["N", "4i", 0.4548, 0, 0.532], ["Te", "2a", 0, 0, 0], ["Se", "4i", 0.3912, 0, 0.1383]]}}, "values": {"formation_energy_eV_per_atom": 0.007, "energy_above_hull_meV_per_atom": 33, "cohesive_energy_eV_per_atom": 3.49, "band_gap_eV": 0.68, "gap_is_direct": false, "least_direct_gap_eV": 1.2, "density_g_per_cm3": 4.03, "volume_Å3_per_atom": 25.83, "magnetic_order": "none", "formation_energy_with_spin_orbit_eV_per_atom": 0.013, "band_gap_with_spin_orbit_eV": 0.55, "least_direct_gap_with_spin_orbit_eV": 1.08, "dimensions_of_bonding": 2, "is_polar": false, "nearest_neighbours_Å": {"N–N": 1.09, "Te–Se": 2.81}, "neighbours": {"N": "1 N at 1.09 Å", "Te": "6 Se at 2.81 Å [TeSe₆ octahedron]", "Se": "3 Te at 2.81 Å"}, "lowest_mixture_of_other_formulas": [{"formula": "TeSe2", "space_group": "C2", "share_of_atoms": 0.6, "formation_energy_eV_per_atom": -0.014, "structure_is_from": "the Materials Project"}, {"formula": "N2", "space_group": "P4_2/mnm", "share_of_atoms": 0.4, "formation_energy_eV_per_atom": -0.047, "structure_is_from": "the Materials Project"}], "energy_above_that_mixture_meV_per_atom": 33}, "notes_on_the_results": {"notes": ["With a gap as narrow as this crystal's, r²SCAN+rVV10 can put the wrong valley lowest, as it does in Ge.", "The crystal's relaxation moved far from the starting structure.", "Through its 6 Se, Te shares edges with 6 Te. That count leaves out N.", "The strongest bonds, judged by their lengths, form layers and separate N₂ groups, and the shortest contact between those is N–N at 3.18 Å. That joins two of one kind of part, and not parts of different kinds.", "The formation energy is relative to N₂ molecules, trigonal Te and trigonal Se.", "No moments survive from a start with parallel spins.", "The band gap is indirect, from a point near k = (0.29, 0.1, −0.2) to the zone-boundary point k = (0, 0, 0.5). The least direct gap lies at a point near k = (0.28, 0, −0.33). Here k is in the reciprocal axes of the conventional cell."]}, "run_times": {"relaxation_and_ground_state": ["The learned potential PET-MAD, first guess at the structure, which DFT may not use (5 atoms): 12 s on 4 vCPUs (AMD EPYC).", "r²SCAN+rVV10 single point, 2 runs (5 atoms): 8 s (96 k-points) and 10 s (64 k-points, spin-polarised) on 4 vCPUs (AMD EPYC).", "r²SCAN+rVV10 relaxation, 3 runs (5 atoms): from 7 s (180 k-points, 2 steps) to 16 s (120 k-points, 13 steps) on 16 vCPUs (AMD EPYC), summing to 35 s.", "r²SCAN+rVV10 single point with band energies (5 atoms, 192 k-points, bands at 280 k-points): 8 s on 16 vCPUs (AMD EPYC).", "r²SCAN+rVV10 single point with band energies, 3 runs (5 atoms, 192 k-points): from 10 s (bands at 27 k-points) to 14 s (bands at 10 k-points) on 4 vCPUs (AMD EPYC), summing to 38 s.", "r²SCAN+rVV10+SOC single point with band energies, 2 runs (5 atoms, 96 k-points): 7 s (bands at 13 k-points) and 13 s (with a search for the band edges over many further k-points) on 16 vCPUs (AMD EPYC).", "Together these used 21 vCPU-minutes."]}}